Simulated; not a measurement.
{"series": "interstitial O in a stack of amorphous HfO₂ on amorphous In₂O₃, by its depth at interface 1, amorphous In₂O₃ under amorphous HfO₂", "what_changes": "its depth, and with it the local bonds and strain, and the potential of any built-in field, which in a glass is an accident of this small cell", "about": "These values are gathered from the members' own records, and the series may have further members that aren't given here. A pair of members is compared in the methods that have both. The methods disagree on it if two put it in opposite orders, each by more than any stated margin, and it's otherwise too close to tell if one is within that margin. Signs are counted likewise. A percentage is null where the mean size is within the margin. Agreement between methods doesn't show that they're right.", "quantities": [{"quantity": "the formation energy of charge 0, in eV, with atoms exchanged with their elements", "methods_and_checks": ["Plane-wave PAW DFT, with waves that fade out about a cutoff of 510 eV and end at 561, the one k-point (¼, ¼, ¼) and 0.01 eV of Gaussian smearing. The meta-GGA r²SCAN and the screened hybrid HSE06 each relaxed all the atoms, at a fixed lattice. Each cell is a periodic stack of 200 to 350 atoms or so, and a charge's images are corrected for in a model of layered dielectrics. Each charge has the lowest form that a search found near that site with the charge kept at the defect. Where a level lies outside the stack's gap, one of its charges is only metastable, and may lie several eV over a form that gives its carrier to the bands. A layer's band edges are calculated apart, in the same functional on a k-mesh, and lined up by the potential at its inner atoms. They are the bulk material's, and lack a thin layer's confinement, though a monolayer's are those of the lone sheet. A crystal's have r²SCAN's shift from spin–orbit coupling, which nothing else has, and a glass's lie in the tails of its bands. Against 10 measured levels of dangling bonds at Si and SiC under SiO₂, HSE06 was 0.58 eV off on average (28% of the gap). That failed our check, as it did no better between like cases than predicting no change. On Si its +1/0 levels were on average 0.31 eV too low (28%), and its 0/−1 levels 0.13 eV too high (12%). On SiC those of a C adatom over a second-layer C, which may not be the measured centre, were 2.01 eV too high (62%). Against 46 measured levels of main-group defects in bulk crystals, placed in the middle of such stacks' channels, HSE06 gave a value for 43, and was 0.13 eV off on average (7% of the gap). That missed our marks, but beat predicting no change between like cases. Against 24 measured levels of transition metals placed likewise, HSE06 was 0.18 eV off on average (13% of the gap). That passed our check. Against 9 measured levels in insulators, which are less surely assigned, HSE06 gave a value for 7, and was 0.54 eV off on average (8% of the insulator's calculated gap), mostly too low. That missed our marks, but beat predicting no change between like cases. Against 36 measured valence offsets at insulators, HSE06 was 0.73 eV off on average (36% of their size), mostly too low. That missed our marks, but beat predicting no change between like cases. HSE06's isotropic hyperfine couplings were a median of 22% from 9 measured ones. That missed our marks, but beat predicting no change between like cases."], "members": [{"member": "6.9 Å into the amorphous In₂O₃ from interface 1, amorphous In₂O₃ under amorphous HfO₂ (started beside O86)", "HSE06": 0.73, "HISS": 0.49, "r²SCAN": 0.68}, {"member": "6.8 Å into the amorphous In₂O₃ from interface 1, amorphous In₂O₃ under amorphous HfO₂ (started beside O91)", "note": "In HSE06 these atoms have left their sites in the clean stack, by up to 1.6 Å: in charge −1 and −2, O87. The energies and levels of such a charge include that rearrangement. In HSE06's charge +1, 0 and −1 the added atom has displaced one of the stack's own, which leaves O79 or O87 as the interstitial. In a cell of twice the area, charge −1 relaxed to other bonds, which is part of its change there.", "HSE06": 0.85, "HISS": 0.68, "r²SCAN": 0.73}, {"member": "1.4 Å into the amorphous In₂O₃ from interface 1, amorphous In₂O₃ under amorphous HfO₂ (started beside O237)", "note": "In HSE06 these atoms have left their sites in the clean stack, by up to 3.0 Å: in charge +2, O61. The energies and levels of such a charge include that rearrangement. In HSE06's charge +2 the added atom has pushed one of the stack's own over 2 Å away. The place given is the added atom's, and the trap may lie several Å from it. A cell of twice the area moves HSE06's energy of charge −1 by +0.21 eV, so the values aren't converged to better than that. In a cell of twice the area, charge −1 relaxed to other bonds, which is part of its change there. In HSE06's charge +2 and −2 the atoms that have moved or rebonded reach nearly or right across the cell, so that form may need its own periodic images. ", "HSE06": 0.77, "HISS": 0.64, "r²SCAN": 0.66}, {"member": "0.0 Å into the amorphous HfO₂ from interface 1, amorphous In₂O₃ under amorphous HfO₂ (started beside O130)", "note": "In charge 0 the atoms ended in different forms in HSE06 and r²SCAN, so part of their difference is one of structure. In HSE06's charge +2 two separate pairs of anions have bonded to each other (O89–O191 and O126–O225). A neutral interstitial makes one such peroxide, and the second takes the two holes. A level that makes it may be the stack's own, and the search reaches it beside only some defects. In HSE06's charge +2, 0, −1 and −2 the added atom has displaced one of the stack's own, which leaves O89 or O116 as the interstitial. A cell of twice the area moves HSE06's energy of charge 0 by -0.22 eV, so the values aren't converged to better than that. In a cell of twice the area, charge 0, −1 and −2 relaxed to other bonds, which is part of its change there. In HSE06's charge +1 the atoms that have moved or rebonded reach nearly or right across the cell, so that form may need its own periodic images. ", "HSE06": 0.8, "HISS": 0.58, "r²SCAN": 0.8}, {"member": "0.0 Å into the amorphous HfO₂ from interface 1, amorphous In₂O₃ under amorphous HfO₂ (started beside O68)", "note": "In charge +1, 0 and −2 the atoms ended in different forms in HSE06 and r²SCAN, so part of their difference is one of structure. In a cell of twice the area, charge +2 relaxed to other bonds, which is part of its change there. In HSE06's charge −1 the atoms that have moved or rebonded reach nearly or right across the cell, so that form may need its own periodic images. ", "HSE06": 0.8, "HISS": 0.59, "r²SCAN": 0.77}, {"member": "2.4 Å into the amorphous HfO₂ from interface 1, amorphous In₂O₃ under amorphous HfO₂ (started beside O113)", "note": "In HSE06's charge +1, 0, −1 and −2 the added atom has displaced one of the stack's own, which leaves O203 as the interstitial. ", "r²SCAN": 0.46}, {"member": "2.5 Å into the amorphous HfO₂ from interface 1, amorphous In₂O₃ under amorphous HfO₂ (started beside O224)", "note": "In HSE06 these atoms have left their sites in the clean stack, by up to 1.9 Å: in charge −2, O59 and O172. The energies and levels of such a charge include that rearrangement. In charge +2 and 0 the atoms ended in different forms in HSE06 and r²SCAN, so part of their difference is one of structure. In HSE06's charge +2 two separate pairs of anions have bonded to each other (O183–O197 and O224–O251). A neutral interstitial makes one such peroxide, and the second takes the two holes. A level that makes it may be the stack's own, and the search reaches it beside only some defects. In HSE06's charge −2 the added atom has displaced one of the stack's own, which leaves O172 as the interstitial. In HSE06's charge −1 the added atom has pushed one of the stack's own over 2 Å away. The place given is the added atom's, and the trap may lie several Å from it. In HSE06's charge −2 the atoms that have moved or rebonded reach nearly or right across the cell, so that form may need its own periodic images. "}, {"member": "3.1 Å into the amorphous HfO₂ from interface 1, amorphous In₂O₃ under amorphous HfO₂ (started beside O219)", "note": "In HSE06 these atoms have left their sites in the clean stack, by up to 1.9 Å: in charge 0, O93, O172 and O219; in charge −2, O59, O172 and O219. The energies and levels of such a charge include that rearrangement. In HSE06's charge 0 and −2 the added atom has displaced one of the stack's own, which leaves O129 or O172 as the interstitial. In HSE06's charge 0, −1 and −2 the atoms that have moved or rebonded reach nearly or right across the cell, so that form may need its own periodic images. ", "HSE06": -0.24, "r²SCAN": -0.28}]}, {"quantity": "the level +1/0, in eV over the valence edge of amorphous In₂O₃", "methods_and_checks": ["Plane-wave PAW DFT, with waves that fade out about a cutoff of 510 eV and end at 561, the one k-point (¼, ¼, ¼) and 0.01 eV of Gaussian smearing. The meta-GGA r²SCAN and the screened hybrid HSE06 each relaxed all the atoms, at a fixed lattice. Each cell is a periodic stack of 200 to 350 atoms or so, and a charge's images are corrected for in a model of layered dielectrics. Each charge has the lowest form that a search found near that site with the charge kept at the defect. Where a level lies outside the stack's gap, one of its charges is only metastable, and may lie several eV over a form that gives its carrier to the bands. A layer's band edges are calculated apart, in the same functional on a k-mesh, and lined up by the potential at its inner atoms. They are the bulk material's, and lack a thin layer's confinement, though a monolayer's are those of the lone sheet. A crystal's have r²SCAN's shift from spin–orbit coupling, which nothing else has, and a glass's lie in the tails of its bands. Against 10 measured levels of dangling bonds at Si and SiC under SiO₂, HSE06 was 0.58 eV off on average (28% of the gap). That failed our check, as it did no better between like cases than predicting no change. On Si its +1/0 levels were on average 0.31 eV too low (28%), and its 0/−1 levels 0.13 eV too high (12%). On SiC those of a C adatom over a second-layer C, which may not be the measured centre, were 2.01 eV too high (62%). Against 46 measured levels of main-group defects in bulk crystals, placed in the middle of such stacks' channels, HSE06 gave a value for 43, and was 0.13 eV off on average (7% of the gap). That missed our marks, but beat predicting no change between like cases. Against 24 measured levels of transition metals placed likewise, HSE06 was 0.18 eV off on average (13% of the gap). That passed our check. Against 9 measured levels in insulators, which are less surely assigned, HSE06 gave a value for 7, and was 0.54 eV off on average (8% of the insulator's calculated gap), mostly too low. That missed our marks, but beat predicting no change between like cases. Against 36 measured valence offsets at insulators, HSE06 was 0.73 eV off on average (36% of their size), mostly too low. That missed our marks, but beat predicting no change between like cases. HSE06's isotropic hyperfine couplings were a median of 22% from 9 measured ones. That missed our marks, but beat predicting no change between like cases."], "members": [{"member": "in charge +1, 6.6 Å into the amorphous In₂O₃ from interface 1, amorphous In₂O₃ under amorphous HfO₂; in charge 0, 6.8 Å into the amorphous In₂O₃ from interface 1, amorphous In₂O₃ under amorphous HfO₂ (started beside O91)", "note": "In HSE06 these two charges are never the lowest together. In HSE06 these atoms have left their sites in the clean stack, by up to 1.6 Å: in charge −1 and −2, O87. The energies and levels of such a charge include that rearrangement. In HSE06's charge +1, 0 and −1 the added atom has displaced one of the stack's own, which leaves O79 or O87 as the interstitial. In a cell of twice the area, charge −1 relaxed to other bonds, which is part of its change there.", "HISS": 1.57, "TASK": 0.34, "r²SCAN": 0.47}, {"member": "in charge +1, 5.4 Å into the amorphous In₂O₃ from interface 1, amorphous In₂O₃ under amorphous HfO₂; in charge 0, 6.9 Å into the amorphous In₂O₃ from interface 1, amorphous In₂O₃ under amorphous HfO₂ (started beside O86)", "note": "In HSE06 these two charges are never the lowest together.", "HSE06": 1.3, "HISS": 1.57, "TASK": 0.89, "r²SCAN": 0.63}, {"member": "in charge +1, 0.4 Å into the amorphous In₂O₃ from interface 1, amorphous In₂O₃ under amorphous HfO₂; in charge 0, 1.4 Å into the amorphous In₂O₃ from interface 1, amorphous In₂O₃ under amorphous HfO₂ (started beside O237)", "note": "In HSE06 these two charges are never the lowest together. In HSE06 these atoms have left their sites in the clean stack, by up to 3.0 Å: in charge +2, O61. The energies and levels of such a charge include that rearrangement. In HSE06's charge +2 the added atom has pushed one of the stack's own over 2 Å away. The place given is the added atom's, and the trap may lie several Å from it. A cell of twice the area moves HSE06's energy of charge −1 by +0.21 eV, so the values aren't converged to better than that. In a cell of twice the area, charge −1 relaxed to other bonds, which is part of its change there. In HSE06's charge +2 and −2 the atoms that have moved or rebonded reach nearly or right across the cell, so that form may need its own periodic images. ", "HSE06": 0.93, "HISS": 1.41, "TASK": 0.15, "r²SCAN": 0.15}, {"member": "in charge +1, 1.0 Å into the amorphous In₂O₃ from interface 1, amorphous In₂O₃ under amorphous HfO₂; in charge 0, 0.0 Å into the amorphous HfO₂ from interface 1, amorphous In₂O₃ under amorphous HfO₂ (started beside O130)", "note": "In HSE06 these two charges are never the lowest together. In charge 0 the atoms ended in different forms in HSE06 and r²SCAN, so part of their difference is one of structure. In HSE06's charge +2 two separate pairs of anions have bonded to each other (O89–O191 and O126–O225). A neutral interstitial makes one such peroxide, and the second takes the two holes. A level that makes it may be the stack's own, and the search reaches it beside only some defects. In HSE06's charge +2, 0, −1 and −2 the added atom has displaced one of the stack's own, which leaves O89 or O116 as the interstitial. A cell of twice the area moves HSE06's energy of charge 0 by -0.22 eV, so the values aren't converged to better than that. In a cell of twice the area, charge 0, −1 and −2 relaxed to other bonds, which is part of its change there. In HSE06's charge +1 the atoms that have moved or rebonded reach nearly or right across the cell, so that form may need its own periodic images. ", "HSE06": 0.7, "TASK": 0.04, "r²SCAN": 0.1}, {"member": "in charge +1, 0.2 Å into the amorphous HfO₂ from interface 1, amorphous In₂O₃ under amorphous HfO₂; in charge 0, 0.0 Å into the amorphous HfO₂ from interface 1, amorphous In₂O₃ under amorphous HfO₂ (started beside O68)", "note": "In charge +1, 0 and −2 the atoms ended in different forms in HSE06 and r²SCAN, so part of their difference is one of structure. In a cell of twice the area, charge +2 relaxed to other bonds, which is part of its change there. In HSE06's charge −1 the atoms that have moved or rebonded reach nearly or right across the cell, so that form may need its own periodic images. ", "HSE06": 1.01, "HISS": 1.43, "TASK": 0.35}, {"member": "in charge +1, 2.4 Å into the amorphous HfO₂ from interface 1, amorphous In₂O₃ under amorphous HfO₂; in charge 0, 2.4 Å into the amorphous HfO₂ from interface 1, amorphous In₂O₃ under amorphous HfO₂ (started beside O113)", "note": "In HSE06's charge +1, 0, −1 and −2 the added atom has displaced one of the stack's own, which leaves O203 as the interstitial. ", "HISS": 1.09, "TASK": 0.04, "r²SCAN": 0.15}, {"member": "in charge +1, 3.4 Å into the amorphous HfO₂ from interface 1, amorphous In₂O₃ under amorphous HfO₂; in charge 0, 2.5 Å into the amorphous HfO₂ from interface 1, amorphous In₂O₃ under amorphous HfO₂ (started beside O224)", "note": "In HSE06 these two charges are never the lowest together. In HSE06 these atoms have left their sites in the clean stack, by up to 1.9 Å: in charge −2, O59 and O172. The energies and levels of such a charge include that rearrangement. In charge +2 and 0 the atoms ended in different forms in HSE06 and r²SCAN, so part of their difference is one of structure. In HSE06's charge +2 two separate pairs of anions have bonded to each other (O183–O197 and O224–O251). A neutral interstitial makes one such peroxide, and the second takes the two holes. A level that makes it may be the stack's own, and the search reaches it beside only some defects. In HSE06's charge −2 the added atom has displaced one of the stack's own, which leaves O172 as the interstitial. In HSE06's charge −1 the added atom has pushed one of the stack's own over 2 Å away. The place given is the added atom's, and the trap may lie several Å from it. In HSE06's charge −2 the atoms that have moved or rebonded reach nearly or right across the cell, so that form may need its own periodic images. ", "HSE06": 0.63, "HISS": 0.95, "TASK": 0.17, "r²SCAN": 0.11}]}, {"quantity": "the formation energy of charge +1, in eV, with atoms exchanged with their elements and the Fermi level at the valence edge of amorphous In₂O₃", "methods_and_checks": ["Plane-wave PAW DFT, with waves that fade out about a cutoff of 510 eV and end at 561, the one k-point (¼, ¼, ¼) and 0.01 eV of Gaussian smearing. The meta-GGA r²SCAN and the screened hybrid HSE06 each relaxed all the atoms, at a fixed lattice. Each cell is a periodic stack of 200 to 350 atoms or so, and a charge's images are corrected for in a model of layered dielectrics. Each charge has the lowest form that a search found near that site with the charge kept at the defect. Where a level lies outside the stack's gap, one of its charges is only metastable, and may lie several eV over a form that gives its carrier to the bands. A layer's band edges are calculated apart, in the same functional on a k-mesh, and lined up by the potential at its inner atoms. They are the bulk material's, and lack a thin layer's confinement, though a monolayer's are those of the lone sheet. A crystal's have r²SCAN's shift from spin–orbit coupling, which nothing else has, and a glass's lie in the tails of its bands. Against 10 measured levels of dangling bonds at Si and SiC under SiO₂, HSE06 was 0.58 eV off on average (28% of the gap). That failed our check, as it did no better between like cases than predicting no change. On Si its +1/0 levels were on average 0.31 eV too low (28%), and its 0/−1 levels 0.13 eV too high (12%). On SiC those of a C adatom over a second-layer C, which may not be the measured centre, were 2.01 eV too high (62%). Against 46 measured levels of main-group defects in bulk crystals, placed in the middle of such stacks' channels, HSE06 gave a value for 43, and was 0.13 eV off on average (7% of the gap). That missed our marks, but beat predicting no change between like cases. Against 24 measured levels of transition metals placed likewise, HSE06 was 0.18 eV off on average (13% of the gap). That passed our check. Against 9 measured levels in insulators, which are less surely assigned, HSE06 gave a value for 7, and was 0.54 eV off on average (8% of the insulator's calculated gap), mostly too low. That missed our marks, but beat predicting no change between like cases. Against 36 measured valence offsets at insulators, HSE06 was 0.73 eV off on average (36% of their size), mostly too low. That missed our marks, but beat predicting no change between like cases. HSE06's isotropic hyperfine couplings were a median of 22% from 9 measured ones. That missed our marks, but beat predicting no change between like cases."], "members": [{"member": "6.6 Å into the amorphous In₂O₃ from interface 1, amorphous In₂O₃ under amorphous HfO₂ (started beside O91)", "note": "In HSE06 these atoms have left their sites in the clean stack, by up to 1.6 Å: in charge −1 and −2, O87. The energies and levels of such a charge include that rearrangement. In HSE06's charge +1, 0 and −1 the added atom has displaced one of the stack's own, which leaves O79 or O87 as the interstitial. In a cell of twice the area, charge −1 relaxed to other bonds, which is part of its change there.", "HSE06": -0.29, "HISS": -0.89, "r²SCAN": 0.26}, {"member": "5.4 Å into the amorphous In₂O₃ from interface 1, amorphous In₂O₃ under amorphous HfO₂ (started beside O86)", "HSE06": -0.57, "HISS": -1.08, "r²SCAN": 0.06}, {"member": "1.0 Å into the amorphous In₂O₃ from interface 1, amorphous In₂O₃ under amorphous HfO₂ (started beside O130)", "note": "In charge 0 the atoms ended in different forms in HSE06 and r²SCAN, so part of their difference is one of structure. In HSE06's charge +2 two separate pairs of anions have bonded to each other (O89–O191 and O126–O225). A neutral interstitial makes one such peroxide, and the second takes the two holes. A level that makes it may be the stack's own, and the search reaches it beside only some defects. In HSE06's charge +2, 0, −1 and −2 the added atom has displaced one of the stack's own, which leaves O89 or O116 as the interstitial. A cell of twice the area moves HSE06's energy of charge 0 by -0.22 eV, so the values aren't converged to better than that. In a cell of twice the area, charge 0, −1 and −2 relaxed to other bonds, which is part of its change there. In HSE06's charge +1 the atoms that have moved or rebonded reach nearly or right across the cell, so that form may need its own periodic images. ", "HSE06": 0.1, "r²SCAN": 0.7}, {"member": "0.4 Å into the amorphous In₂O₃ from interface 1, amorphous In₂O₃ under amorphous HfO₂ (started beside O237)", "note": "In HSE06 these atoms have left their sites in the clean stack, by up to 3.0 Å: in charge +2, O61. The energies and levels of such a charge include that rearrangement. In HSE06's charge +2 the added atom has pushed one of the stack's own over 2 Å away. The place given is the added atom's, and the trap may lie several Å from it. A cell of twice the area moves HSE06's energy of charge −1 by +0.21 eV, so the values aren't converged to better than that. In a cell of twice the area, charge −1 relaxed to other bonds, which is part of its change there. In HSE06's charge +2 and −2 the atoms that have moved or rebonded reach nearly or right across the cell, so that form may need its own periodic images. ", "HSE06": -0.15, "HISS": -0.77}, {"member": "0.2 Å into the amorphous HfO₂ from interface 1, amorphous In₂O₃ under amorphous HfO₂ (started beside O68)", "note": "In charge +1, 0 and −2 the atoms ended in different forms in HSE06 and r²SCAN, so part of their difference is one of structure. In a cell of twice the area, charge +2 relaxed to other bonds, which is part of its change there. In HSE06's charge −1 the atoms that have moved or rebonded reach nearly or right across the cell, so that form may need its own periodic images. ", "HSE06": -0.2, "HISS": -0.85, "r²SCAN": 0.54}, {"member": "2.4 Å into the amorphous HfO₂ from interface 1, amorphous In₂O₃ under amorphous HfO₂ (started beside O113)", "note": "In HSE06's charge +1, 0, −1 and −2 the added atom has displaced one of the stack's own, which leaves O203 as the interstitial. ", "HSE06": -0.25, "HISS": -0.82, "r²SCAN": 0.31}, {"member": "3.4 Å into the amorphous HfO₂ from interface 1, amorphous In₂O₃ under amorphous HfO₂ (started beside O224)", "note": "In HSE06 these atoms have left their sites in the clean stack, by up to 1.9 Å: in charge −2, O59 and O172. The energies and levels of such a charge include that rearrangement. In charge +2 and 0 the atoms ended in different forms in HSE06 and r²SCAN, so part of their difference is one of structure. In HSE06's charge +2 two separate pairs of anions have bonded to each other (O183–O197 and O224–O251). A neutral interstitial makes one such peroxide, and the second takes the two holes. A level that makes it may be the stack's own, and the search reaches it beside only some defects. In HSE06's charge −2 the added atom has displaced one of the stack's own, which leaves O172 as the interstitial. In HSE06's charge −1 the added atom has pushed one of the stack's own over 2 Å away. The place given is the added atom's, and the trap may lie several Å from it. In HSE06's charge −2 the atoms that have moved or rebonded reach nearly or right across the cell, so that form may need its own periodic images. ", "HSE06": 0.2, "r²SCAN": 0.6}]}, {"quantity": "the level +2/0, in eV over the valence edge of amorphous In₂O₃", "methods_and_checks": ["Plane-wave PAW DFT, with waves that fade out about a cutoff of 510 eV and end at 561, the one k-point (¼, ¼, ¼) and 0.01 eV of Gaussian smearing. The meta-GGA r²SCAN and the screened hybrid HSE06 each relaxed all the atoms, at a fixed lattice. Each cell is a periodic stack of 200 to 350 atoms or so, and a charge's images are corrected for in a model of layered dielectrics. Each charge has the lowest form that a search found near that site with the charge kept at the defect. Where a level lies outside the stack's gap, one of its charges is only metastable, and may lie several eV over a form that gives its carrier to the bands. A layer's band edges are calculated apart, in the same functional on a k-mesh, and lined up by the potential at its inner atoms. They are the bulk material's, and lack a thin layer's confinement, though a monolayer's are those of the lone sheet. A crystal's have r²SCAN's shift from spin–orbit coupling, which nothing else has, and a glass's lie in the tails of its bands. Against 10 measured levels of dangling bonds at Si and SiC under SiO₂, HSE06 was 0.58 eV off on average (28% of the gap). That failed our check, as it did no better between like cases than predicting no change. On Si its +1/0 levels were on average 0.31 eV too low (28%), and its 0/−1 levels 0.13 eV too high (12%). On SiC those of a C adatom over a second-layer C, which may not be the measured centre, were 2.01 eV too high (62%). Against 46 measured levels of main-group defects in bulk crystals, placed in the middle of such stacks' channels, HSE06 gave a value for 43, and was 0.13 eV off on average (7% of the gap). That missed our marks, but beat predicting no change between like cases. Against 24 measured levels of transition metals placed likewise, HSE06 was 0.18 eV off on average (13% of the gap). That passed our check. Against 9 measured levels in insulators, which are less surely assigned, HSE06 gave a value for 7, and was 0.54 eV off on average (8% of the insulator's calculated gap), mostly too low. That missed our marks, but beat predicting no change between like cases. Against 36 measured valence offsets at insulators, HSE06 was 0.73 eV off on average (36% of their size), mostly too low. That missed our marks, but beat predicting no change between like cases. HSE06's isotropic hyperfine couplings were a median of 22% from 9 measured ones. That missed our marks, but beat predicting no change between like cases."], "members": [{"member": "in charge +2, 4.9 Å into the amorphous In₂O₃ from interface 1, amorphous In₂O₃ under amorphous HfO₂; in charge 0, 6.9 Å into the amorphous In₂O₃ from interface 1, amorphous In₂O₃ under amorphous HfO₂ (started beside O86)", "HSE06": 1.38, "TASK": 0.66, "r²SCAN": 0.58}, {"member": "in charge +2, 4.3 Å into the amorphous In₂O₃ from interface 1, amorphous In₂O₃ under amorphous HfO₂; in charge 0, 6.8 Å into the amorphous In₂O₃ from interface 1, amorphous In₂O₃ under amorphous HfO₂ (started beside O91)", "note": "In HSE06 these atoms have left their sites in the clean stack, by up to 1.6 Å: in charge −1 and −2, O87. The energies and levels of such a charge include that rearrangement. In HSE06's charge +1, 0 and −1 the added atom has displaced one of the stack's own, which leaves O79 or O87 as the interstitial. In a cell of twice the area, charge −1 relaxed to other bonds, which is part of its change there.", "HSE06": 1.5, "HISS": 1.91, "TASK": 0.64, "r²SCAN": 0.68}, {"member": "in charge +2, 2.5 Å into the amorphous In₂O₃ from interface 1, amorphous In₂O₃ under amorphous HfO₂; in charge 0, 1.4 Å into the amorphous In₂O₃ from interface 1, amorphous In₂O₃ under amorphous HfO₂ (started beside O237)", "note": "In HSE06 these atoms have left their sites in the clean stack, by up to 3.0 Å: in charge +2, O61. The energies and levels of such a charge include that rearrangement. In HSE06's charge +2 the added atom has pushed one of the stack's own over 2 Å away. The place given is the added atom's, and the trap may lie several Å from it. A cell of twice the area moves HSE06's energy of charge −1 by +0.21 eV, so the values aren't converged to better than that. In a cell of twice the area, charge −1 relaxed to other bonds, which is part of its change there. In HSE06's charge +2 and −2 the atoms that have moved or rebonded reach nearly or right across the cell, so that form may need its own periodic images. ", "HSE06": 1.31, "HISS": 1.94, "TASK": 0.12, "r²SCAN": 0.32}, {"member": "in charge +2, 0.1 Å into the amorphous HfO₂ from interface 1, amorphous In₂O₃ under amorphous HfO₂; in charge 0, 0.0 Å into the amorphous HfO₂ from interface 1, amorphous In₂O₃ under amorphous HfO₂ (started beside O130)", "note": "In charge 0 the atoms ended in different forms in HSE06 and r²SCAN, so part of their difference is one of structure. In HSE06's charge +2 two separate pairs of anions have bonded to each other (O89–O191 and O126–O225). A neutral interstitial makes one such peroxide, and the second takes the two holes. A level that makes it may be the stack's own, and the search reaches it beside only some defects. In HSE06's charge +2, 0, −1 and −2 the added atom has displaced one of the stack's own, which leaves O89 or O116 as the interstitial. A cell of twice the area moves HSE06's energy of charge 0 by -0.22 eV, so the values aren't converged to better than that. In a cell of twice the area, charge 0, −1 and −2 relaxed to other bonds, which is part of its change there. In HSE06's charge +1 the atoms that have moved or rebonded reach nearly or right across the cell, so that form may need its own periodic images. ", "HSE06": 1.23, "HISS": 1.67, "TASK": 0.37}]}, {"quantity": "the level +2/+1, in eV over the valence edge of amorphous In₂O₃", "methods_and_checks": ["Plane-wave PAW DFT, with waves that fade out about a cutoff of 510 eV and end at 561, the one k-point (¼, ¼, ¼) and 0.01 eV of Gaussian smearing. The meta-GGA r²SCAN and the screened hybrid HSE06 each relaxed all the atoms, at a fixed lattice. Each cell is a periodic stack of 200 to 350 atoms or so, and a charge's images are corrected for in a model of layered dielectrics. Each charge has the lowest form that a search found near that site with the charge kept at the defect. Where a level lies outside the stack's gap, one of its charges is only metastable, and may lie several eV over a form that gives its carrier to the bands. A layer's band edges are calculated apart, in the same functional on a k-mesh, and lined up by the potential at its inner atoms. They are the bulk material's, and lack a thin layer's confinement, though a monolayer's are those of the lone sheet. A crystal's have r²SCAN's shift from spin–orbit coupling, which nothing else has, and a glass's lie in the tails of its bands. Against 10 measured levels of dangling bonds at Si and SiC under SiO₂, HSE06 was 0.58 eV off on average (28% of the gap). That failed our check, as it did no better between like cases than predicting no change. On Si its +1/0 levels were on average 0.31 eV too low (28%), and its 0/−1 levels 0.13 eV too high (12%). On SiC those of a C adatom over a second-layer C, which may not be the measured centre, were 2.01 eV too high (62%). Against 46 measured levels of main-group defects in bulk crystals, placed in the middle of such stacks' channels, HSE06 gave a value for 43, and was 0.13 eV off on average (7% of the gap). That missed our marks, but beat predicting no change between like cases. Against 24 measured levels of transition metals placed likewise, HSE06 was 0.18 eV off on average (13% of the gap). That passed our check. Against 9 measured levels in insulators, which are less surely assigned, HSE06 gave a value for 7, and was 0.54 eV off on average (8% of the insulator's calculated gap), mostly too low. That missed our marks, but beat predicting no change between like cases. Against 36 measured valence offsets at insulators, HSE06 was 0.73 eV off on average (36% of their size), mostly too low. That missed our marks, but beat predicting no change between like cases. HSE06's isotropic hyperfine couplings were a median of 22% from 9 measured ones. That missed our marks, but beat predicting no change between like cases."], "members": [{"member": "in charge +2, 4.3 Å into the amorphous In₂O₃ from interface 1, amorphous In₂O₃ under amorphous HfO₂; in charge +1, 6.6 Å into the amorphous In₂O₃ from interface 1, amorphous In₂O₃ under amorphous HfO₂ (started beside O91)", "note": "In HSE06 these two charges are never the lowest together. In HSE06 these atoms have left their sites in the clean stack, by up to 1.6 Å: in charge −1 and −2, O87. The energies and levels of such a charge include that rearrangement. In HSE06's charge +1, 0 and −1 the added atom has displaced one of the stack's own, which leaves O79 or O87 as the interstitial. In a cell of twice the area, charge −1 relaxed to other bonds, which is part of its change there.", "HSE06": 1.86, "HISS": 2.26, "r²SCAN": 0.89}, {"member": "in charge +2, 4.9 Å into the amorphous In₂O₃ from interface 1, amorphous In₂O₃ under amorphous HfO₂; in charge +1, 5.4 Å into the amorphous In₂O₃ from interface 1, amorphous In₂O₃ under amorphous HfO₂ (started beside O86)", "note": "In HSE06 these two charges are never the lowest together.", "HISS": 1.94, "r²SCAN": 0.54}, {"member": "in charge +2, 2.5 Å into the amorphous In₂O₃ from interface 1, amorphous In₂O₃ under amorphous HfO₂; in charge +1, 0.4 Å into the amorphous In₂O₃ from interface 1, amorphous In₂O₃ under amorphous HfO₂ (started beside O237)", "note": "In HSE06 these two charges are never the lowest together. In HSE06 these atoms have left their sites in the clean stack, by up to 3.0 Å: in charge +2, O61. The energies and levels of such a charge include that rearrangement. In HSE06's charge +2 the added atom has pushed one of the stack's own over 2 Å away. The place given is the added atom's, and the trap may lie several Å from it. A cell of twice the area moves HSE06's energy of charge −1 by +0.21 eV, so the values aren't converged to better than that. In a cell of twice the area, charge −1 relaxed to other bonds, which is part of its change there. In HSE06's charge +2 and −2 the atoms that have moved or rebonded reach nearly or right across the cell, so that form may need its own periodic images. ", "HSE06": 1.68, "HISS": 2.47, "TASK": 0.1, "r²SCAN": 0.5}, {"member": "in charge +2, 0.1 Å into the amorphous HfO₂ from interface 1, amorphous In₂O₃ under amorphous HfO₂; in charge +1, 1.0 Å into the amorphous In₂O₃ from interface 1, amorphous In₂O₃ under amorphous HfO₂ (started beside O130)", "note": "In HSE06 these two charges are never the lowest together. In charge 0 the atoms ended in different forms in HSE06 and r²SCAN, so part of their difference is one of structure. In HSE06's charge +2 two separate pairs of anions have bonded to each other (O89–O191 and O126–O225). A neutral interstitial makes one such peroxide, and the second takes the two holes. A level that makes it may be the stack's own, and the search reaches it beside only some defects. In HSE06's charge +2, 0, −1 and −2 the added atom has displaced one of the stack's own, which leaves O89 or O116 as the interstitial. A cell of twice the area moves HSE06's energy of charge 0 by -0.22 eV, so the values aren't converged to better than that. In a cell of twice the area, charge 0, −1 and −2 relaxed to other bonds, which is part of its change there. In HSE06's charge +1 the atoms that have moved or rebonded reach nearly or right across the cell, so that form may need its own periodic images. ", "r²SCAN": 0.78}, {"member": "in charge +2, 0.4 Å into the amorphous In₂O₃ from interface 1, amorphous In₂O₃ under amorphous HfO₂; in charge +1, 0.2 Å into the amorphous HfO₂ from interface 1, amorphous In₂O₃ under amorphous HfO₂ (started beside O68)", "note": "In charge +1, 0 and −2 the atoms ended in different forms in HSE06 and r²SCAN, so part of their difference is one of structure. In a cell of twice the area, charge +2 relaxed to other bonds, which is part of its change there. In HSE06's charge −1 the atoms that have moved or rebonded reach nearly or right across the cell, so that form may need its own periodic images. ", "r²SCAN": 0.1}, {"member": "in charge +2, 0.9 Å into the amorphous In₂O₃ from interface 1, amorphous In₂O₃ under amorphous HfO₂; in charge +1, 2.4 Å into the amorphous HfO₂ from interface 1, amorphous In₂O₃ under amorphous HfO₂ (started beside O113)", "note": "In HSE06's charge +1, 0, −1 and −2 the added atom has displaced one of the stack's own, which leaves O203 as the interstitial. ", "HISS": 0.89, "TASK": -0.46, "r²SCAN": -0.45}, {"member": "in charge +2, 1.4 Å into the amorphous HfO₂ from interface 1, amorphous In₂O₃ under amorphous HfO₂; in charge +1, 3.4 Å into the amorphous HfO₂ from interface 1, amorphous In₂O₃ under amorphous HfO₂ (started beside O224)", "note": "In HSE06 these two charges are never the lowest together. In HSE06 these atoms have left their sites in the clean stack, by up to 1.9 Å: in charge −2, O59 and O172. The energies and levels of such a charge include that rearrangement. In charge +2 and 0 the atoms ended in different forms in HSE06 and r²SCAN, so part of their difference is one of structure. In HSE06's charge +2 two separate pairs of anions have bonded to each other (O183–O197 and O224–O251). A neutral interstitial makes one such peroxide, and the second takes the two holes. A level that makes it may be the stack's own, and the search reaches it beside only some defects. In HSE06's charge −2 the added atom has displaced one of the stack's own, which leaves O172 as the interstitial. In HSE06's charge −1 the added atom has pushed one of the stack's own over 2 Å away. The place given is the added atom's, and the trap may lie several Å from it. In HSE06's charge −2 the atoms that have moved or rebonded reach nearly or right across the cell, so that form may need its own periodic images. ", "TASK": 0.0}]}, {"quantity": "the level 0/−2, in eV over the valence edge of amorphous In₂O₃", "methods_and_checks": ["Plane-wave PAW DFT, with waves that fade out about a cutoff of 510 eV and end at 561, the one k-point (¼, ¼, ¼) and 0.01 eV of Gaussian smearing. The meta-GGA r²SCAN and the screened hybrid HSE06 each relaxed all the atoms, at a fixed lattice. Each cell is a periodic stack of 200 to 350 atoms or so, and a charge's images are corrected for in a model of layered dielectrics. Each charge has the lowest form that a search found near that site with the charge kept at the defect. Where a level lies outside the stack's gap, one of its charges is only metastable, and may lie several eV over a form that gives its carrier to the bands. A layer's band edges are calculated apart, in the same functional on a k-mesh, and lined up by the potential at its inner atoms. They are the bulk material's, and lack a thin layer's confinement, though a monolayer's are those of the lone sheet. A crystal's have r²SCAN's shift from spin–orbit coupling, which nothing else has, and a glass's lie in the tails of its bands. Against 10 measured levels of dangling bonds at Si and SiC under SiO₂, HSE06 was 0.58 eV off on average (28% of the gap). That failed our check, as it did no better between like cases than predicting no change. On Si its +1/0 levels were on average 0.31 eV too low (28%), and its 0/−1 levels 0.13 eV too high (12%). On SiC those of a C adatom over a second-layer C, which may not be the measured centre, were 2.01 eV too high (62%). Against 46 measured levels of main-group defects in bulk crystals, placed in the middle of such stacks' channels, HSE06 gave a value for 43, and was 0.13 eV off on average (7% of the gap). That missed our marks, but beat predicting no change between like cases. Against 24 measured levels of transition metals placed likewise, HSE06 was 0.18 eV off on average (13% of the gap). That passed our check. Against 9 measured levels in insulators, which are less surely assigned, HSE06 gave a value for 7, and was 0.54 eV off on average (8% of the insulator's calculated gap), mostly too low. That missed our marks, but beat predicting no change between like cases. Against 36 measured valence offsets at insulators, HSE06 was 0.73 eV off on average (36% of their size), mostly too low. That missed our marks, but beat predicting no change between like cases. HSE06's isotropic hyperfine couplings were a median of 22% from 9 measured ones. That missed our marks, but beat predicting no change between like cases."], "members": [{"member": "in charge 0, 6.9 Å into the amorphous In₂O₃ from interface 1, amorphous In₂O₃ under amorphous HfO₂; in charge −2, 3.3 Å into the amorphous In₂O₃ from interface 1, amorphous In₂O₃ under amorphous HfO₂ (started beside O86)", "HSE06": 1.9, "HISS": 2.44, "r²SCAN": 1.04}, {"member": "in charge 0, 6.8 Å into the amorphous In₂O₃ from interface 1, amorphous In₂O₃ under amorphous HfO₂; in charge −2, 3.4 Å into the amorphous In₂O₃ from interface 1, amorphous In₂O₃ under amorphous HfO₂ (started beside O91)", "note": "In HSE06 these atoms have left their sites in the clean stack, by up to 1.6 Å: in charge −1 and −2, O87. The energies and levels of such a charge include that rearrangement. In HSE06's charge +1, 0 and −1 the added atom has displaced one of the stack's own, which leaves O79 or O87 as the interstitial. In a cell of twice the area, charge −1 relaxed to other bonds, which is part of its change there.", "HSE06": 2.17, "HISS": 2.67, "TASK": 1.25}, {"member": "in charge 0, 1.4 Å into the amorphous In₂O₃ from interface 1, amorphous In₂O₃ under amorphous HfO₂; in charge −2, 1.4 Å into the amorphous In₂O₃ from interface 1, amorphous In₂O₃ under amorphous HfO₂ (started beside O237)", "note": "In HSE06 these atoms have left their sites in the clean stack, by up to 3.0 Å: in charge +2, O61. The energies and levels of such a charge include that rearrangement. In HSE06's charge +2 the added atom has pushed one of the stack's own over 2 Å away. The place given is the added atom's, and the trap may lie several Å from it. A cell of twice the area moves HSE06's energy of charge −1 by +0.21 eV, so the values aren't converged to better than that. In a cell of twice the area, charge −1 relaxed to other bonds, which is part of its change there. In HSE06's charge +2 and −2 the atoms that have moved or rebonded reach nearly or right across the cell, so that form may need its own periodic images. ", "HSE06": 1.75, "HISS": 2.25, "TASK": 0.88, "r²SCAN": 0.87}, {"member": "in charge 0, 0.0 Å into the amorphous HfO₂ from interface 1, amorphous In₂O₃ under amorphous HfO₂; in charge −2, 0.2 Å into the amorphous HfO₂ from interface 1, amorphous In₂O₃ under amorphous HfO₂ (started beside O68)", "note": "In charge +1, 0 and −2 the atoms ended in different forms in HSE06 and r²SCAN, so part of their difference is one of structure. In a cell of twice the area, charge +2 relaxed to other bonds, which is part of its change there. In HSE06's charge −1 the atoms that have moved or rebonded reach nearly or right across the cell, so that form may need its own periodic images. ", "HSE06": 1.86, "HISS": 2.37, "TASK": 1.03, "r²SCAN": 0.99}, {"member": "in charge 0, 0.0 Å into the amorphous HfO₂ from interface 1, amorphous In₂O₃ under amorphous HfO₂; in charge −2, 1.9 Å into the amorphous HfO₂ from interface 1, amorphous In₂O₃ under amorphous HfO₂ (started beside O130)", "note": "In charge 0 the atoms ended in different forms in HSE06 and r²SCAN, so part of their difference is one of structure. In HSE06's charge +2 two separate pairs of anions have bonded to each other (O89–O191 and O126–O225). A neutral interstitial makes one such peroxide, and the second takes the two holes. A level that makes it may be the stack's own, and the search reaches it beside only some defects. In HSE06's charge +2, 0, −1 and −2 the added atom has displaced one of the stack's own, which leaves O89 or O116 as the interstitial. A cell of twice the area moves HSE06's energy of charge 0 by -0.22 eV, so the values aren't converged to better than that. In a cell of twice the area, charge 0, −1 and −2 relaxed to other bonds, which is part of its change there. In HSE06's charge +1 the atoms that have moved or rebonded reach nearly or right across the cell, so that form may need its own periodic images. ", "HSE06": 1.72, "HISS": 2.25, "TASK": 0.79, "r²SCAN": 0.85}, {"member": "in charge 0, 2.4 Å into the amorphous HfO₂ from interface 1, amorphous In₂O₃ under amorphous HfO₂; in charge −2, 1.7 Å into the amorphous HfO₂ from interface 1, amorphous In₂O₃ under amorphous HfO₂ (started beside O113)", "note": "In HSE06's charge +1, 0, −1 and −2 the added atom has displaced one of the stack's own, which leaves O203 as the interstitial. ", "HSE06": 1.52, "HISS": 1.99}, {"member": "in charge 0, 3.1 Å into the amorphous HfO₂ from interface 1, amorphous In₂O₃ under amorphous HfO₂; in charge −2, 5.9 Å into the amorphous HfO₂ from interface 1, amorphous In₂O₃ under amorphous HfO₂ (started beside O219)", "note": "In HSE06 these atoms have left their sites in the clean stack, by up to 1.9 Å: in charge 0, O93, O172 and O219; in charge −2, O59, O172 and O219. The energies and levels of such a charge include that rearrangement. In HSE06's charge 0 and −2 the added atom has displaced one of the stack's own, which leaves O129 or O172 as the interstitial. In HSE06's charge 0, −1 and −2 the atoms that have moved or rebonded reach nearly or right across the cell, so that form may need its own periodic images. ", "HSE06": 1.5, "HISS": 1.92, "r²SCAN": 0.72}]}, {"quantity": "the level 0/−1, in eV over the valence edge of amorphous In₂O₃", "methods_and_checks": ["Plane-wave PAW DFT, with waves that fade out about a cutoff of 510 eV and end at 561, the one k-point (¼, ¼, ¼) and 0.01 eV of Gaussian smearing. The meta-GGA r²SCAN and the screened hybrid HSE06 each relaxed all the atoms, at a fixed lattice. Each cell is a periodic stack of 200 to 350 atoms or so, and a charge's images are corrected for in a model of layered dielectrics. Each charge has the lowest form that a search found near that site with the charge kept at the defect. Where a level lies outside the stack's gap, one of its charges is only metastable, and may lie several eV over a form that gives its carrier to the bands. A layer's band edges are calculated apart, in the same functional on a k-mesh, and lined up by the potential at its inner atoms. They are the bulk material's, and lack a thin layer's confinement, though a monolayer's are those of the lone sheet. A crystal's have r²SCAN's shift from spin–orbit coupling, which nothing else has, and a glass's lie in the tails of its bands. Against 10 measured levels of dangling bonds at Si and SiC under SiO₂, HSE06 was 0.58 eV off on average (28% of the gap). That failed our check, as it did no better between like cases than predicting no change. On Si its +1/0 levels were on average 0.31 eV too low (28%), and its 0/−1 levels 0.13 eV too high (12%). On SiC those of a C adatom over a second-layer C, which may not be the measured centre, were 2.01 eV too high (62%). Against 46 measured levels of main-group defects in bulk crystals, placed in the middle of such stacks' channels, HSE06 gave a value for 43, and was 0.13 eV off on average (7% of the gap). That missed our marks, but beat predicting no change between like cases. Against 24 measured levels of transition metals placed likewise, HSE06 was 0.18 eV off on average (13% of the gap). That passed our check. Against 9 measured levels in insulators, which are less surely assigned, HSE06 gave a value for 7, and was 0.54 eV off on average (8% of the insulator's calculated gap), mostly too low. That missed our marks, but beat predicting no change between like cases. Against 36 measured valence offsets at insulators, HSE06 was 0.73 eV off on average (36% of their size), mostly too low. That missed our marks, but beat predicting no change between like cases. HSE06's isotropic hyperfine couplings were a median of 22% from 9 measured ones. That missed our marks, but beat predicting no change between like cases."], "members": [{"member": "in charge 0, 6.9 Å into the amorphous In₂O₃ from interface 1, amorphous In₂O₃ under amorphous HfO₂; in charge −1, 3.0 Å into the amorphous In₂O₃ from interface 1, amorphous In₂O₃ under amorphous HfO₂ (started beside O86)", "note": "In HSE06 these two charges are never the lowest together.", "HSE06": 2.6, "HISS": 3.28, "TASK": 1.03}, {"member": "in charge 0, 6.8 Å into the amorphous In₂O₃ from interface 1, amorphous In₂O₃ under amorphous HfO₂; in charge −1, 1.7 Å into the amorphous In₂O₃ from interface 1, amorphous In₂O₃ under amorphous HfO₂ (started beside O91)", "note": "In HSE06 these two charges are never the lowest together. In HSE06 these atoms have left their sites in the clean stack, by up to 1.6 Å: in charge −1 and −2, O87. The energies and levels of such a charge include that rearrangement. In HSE06's charge +1, 0 and −1 the added atom has displaced one of the stack's own, which leaves O79 or O87 as the interstitial. In a cell of twice the area, charge −1 relaxed to other bonds, which is part of its change there."}, {"member": "in charge 0, 1.4 Å into the amorphous In₂O₃ from interface 1, amorphous In₂O₃ under amorphous HfO₂; in charge −1, 1.4 Å into the amorphous In₂O₃ from interface 1, amorphous In₂O₃ under amorphous HfO₂ (started beside O237)", "note": "In HSE06 these two charges are never the lowest together. In HSE06 these atoms have left their sites in the clean stack, by up to 3.0 Å: in charge +2, O61. The energies and levels of such a charge include that rearrangement. In HSE06's charge +2 the added atom has pushed one of the stack's own over 2 Å away. The place given is the added atom's, and the trap may lie several Å from it. A cell of twice the area moves HSE06's energy of charge −1 by +0.21 eV, so the values aren't converged to better than that. In a cell of twice the area, charge −1 relaxed to other bonds, which is part of its change there. In HSE06's charge +2 and −2 the atoms that have moved or rebonded reach nearly or right across the cell, so that form may need its own periodic images. ", "HISS": 2.88, "TASK": 1.32, "r²SCAN": 1.23}, {"member": "in charge 0, 0.0 Å into the amorphous HfO₂ from interface 1, amorphous In₂O₃ under amorphous HfO₂; in charge −1, 0.1 Å into the amorphous In₂O₃ from interface 1, amorphous In₂O₃ under amorphous HfO₂ (started beside O68)", "note": "In HSE06 these two charges are never the lowest together. In charge +1, 0 and −2 the atoms ended in different forms in HSE06 and r²SCAN, so part of their difference is one of structure. In a cell of twice the area, charge +2 relaxed to other bonds, which is part of its change there. In HSE06's charge −1 the atoms that have moved or rebonded reach nearly or right across the cell, so that form may need its own periodic images. ", "HSE06": 2.34, "HISS": 2.92, "r²SCAN": 1.29}, {"member": "in charge 0, 0.0 Å into the amorphous HfO₂ from interface 1, amorphous In₂O₃ under amorphous HfO₂; in charge −1, 2.0 Å into the amorphous HfO₂ from interface 1, amorphous In₂O₃ under amorphous HfO₂ (started beside O130)", "note": "In HSE06 these two charges are never the lowest together. In charge 0 the atoms ended in different forms in HSE06 and r²SCAN, so part of their difference is one of structure. In HSE06's charge +2 two separate pairs of anions have bonded to each other (O89–O191 and O126–O225). A neutral interstitial makes one such peroxide, and the second takes the two holes. A level that makes it may be the stack's own, and the search reaches it beside only some defects. In HSE06's charge +2, 0, −1 and −2 the added atom has displaced one of the stack's own, which leaves O89 or O116 as the interstitial. A cell of twice the area moves HSE06's energy of charge 0 by -0.22 eV, so the values aren't converged to better than that. In a cell of twice the area, charge 0, −1 and −2 relaxed to other bonds, which is part of its change there. In HSE06's charge +1 the atoms that have moved or rebonded reach nearly or right across the cell, so that form may need its own periodic images. ", "HSE06": 2.19, "HISS": 2.81, "TASK": 1.07, "r²SCAN": 1.07}, {"member": "in charge 0, 2.5 Å into the amorphous HfO₂ from interface 1, amorphous In₂O₃ under amorphous HfO₂; in charge −1, 1.7 Å into the amorphous HfO₂ from interface 1, amorphous In₂O₃ under amorphous HfO₂ (started beside O224)", "note": "In HSE06 these two charges are never the lowest together. In HSE06 these atoms have left their sites in the clean stack, by up to 1.9 Å: in charge −2, O59 and O172. The energies and levels of such a charge include that rearrangement. In charge +2 and 0 the atoms ended in different forms in HSE06 and r²SCAN, so part of their difference is one of structure. In HSE06's charge +2 two separate pairs of anions have bonded to each other (O183–O197 and O224–O251). A neutral interstitial makes one such peroxide, and the second takes the two holes. A level that makes it may be the stack's own, and the search reaches it beside only some defects. In HSE06's charge −2 the added atom has displaced one of the stack's own, which leaves O172 as the interstitial. In HSE06's charge −1 the added atom has pushed one of the stack's own over 2 Å away. The place given is the added atom's, and the trap may lie several Å from it. In HSE06's charge −2 the atoms that have moved or rebonded reach nearly or right across the cell, so that form may need its own periodic images. ", "TASK": 0.91, "r²SCAN": 0.8}, {"member": "in charge 0, 2.4 Å into the amorphous HfO₂ from interface 1, amorphous In₂O₃ under amorphous HfO₂; in charge −1, 1.9 Å into the amorphous HfO₂ from interface 1, amorphous In₂O₃ under amorphous HfO₂ (started beside O113)", "note": "In HSE06 these two charges are never the lowest together. In HSE06's charge +1, 0, −1 and −2 the added atom has displaced one of the stack's own, which leaves O203 as the interstitial. ", "HSE06": 2.05, "HISS": 2.64, "r²SCAN": 0.98}, {"member": "in charge 0, 3.1 Å into the amorphous HfO₂ from interface 1, amorphous In₂O₃ under amorphous HfO₂; in charge −1, 4.7 Å into the amorphous HfO₂ from interface 1, amorphous In₂O₃ under amorphous HfO₂ (started beside O219)", "note": "In HSE06 these two charges are never the lowest together. In HSE06 these atoms have left their sites in the clean stack, by up to 1.9 Å: in charge 0, O93, O172 and O219; in charge −2, O59, O172 and O219. The energies and levels of such a charge include that rearrangement. In HSE06's charge 0 and −2 the added atom has displaced one of the stack's own, which leaves O129 or O172 as the interstitial. In HSE06's charge 0, −1 and −2 the atoms that have moved or rebonded reach nearly or right across the cell, so that form may need its own periodic images. ", "HSE06": 2.28, "HISS": 2.81, "TASK": 1.43, "r²SCAN": 1.31}]}, {"quantity": "the formation energy of charge +2, in eV, with atoms exchanged with their elements and the Fermi level at the valence edge of amorphous In₂O₃", "methods_and_checks": ["Plane-wave PAW DFT, with waves that fade out about a cutoff of 510 eV and end at 561, the one k-point (¼, ¼, ¼) and 0.01 eV of Gaussian smearing. The meta-GGA r²SCAN and the screened hybrid HSE06 each relaxed all the atoms, at a fixed lattice. Each cell is a periodic stack of 200 to 350 atoms or so, and a charge's images are corrected for in a model of layered dielectrics. Each charge has the lowest form that a search found near that site with the charge kept at the defect. Where a level lies outside the stack's gap, one of its charges is only metastable, and may lie several eV over a form that gives its carrier to the bands. A layer's band edges are calculated apart, in the same functional on a k-mesh, and lined up by the potential at its inner atoms. They are the bulk material's, and lack a thin layer's confinement, though a monolayer's are those of the lone sheet. A crystal's have r²SCAN's shift from spin–orbit coupling, which nothing else has, and a glass's lie in the tails of its bands. Against 10 measured levels of dangling bonds at Si and SiC under SiO₂, HSE06 was 0.58 eV off on average (28% of the gap). That failed our check, as it did no better between like cases than predicting no change. On Si its +1/0 levels were on average 0.31 eV too low (28%), and its 0/−1 levels 0.13 eV too high (12%). On SiC those of a C adatom over a second-layer C, which may not be the measured centre, were 2.01 eV too high (62%). Against 46 measured levels of main-group defects in bulk crystals, placed in the middle of such stacks' channels, HSE06 gave a value for 43, and was 0.13 eV off on average (7% of the gap). That missed our marks, but beat predicting no change between like cases. Against 24 measured levels of transition metals placed likewise, HSE06 was 0.18 eV off on average (13% of the gap). That passed our check. Against 9 measured levels in insulators, which are less surely assigned, HSE06 gave a value for 7, and was 0.54 eV off on average (8% of the insulator's calculated gap), mostly too low. That missed our marks, but beat predicting no change between like cases. Against 36 measured valence offsets at insulators, HSE06 was 0.73 eV off on average (36% of their size), mostly too low. That missed our marks, but beat predicting no change between like cases. HSE06's isotropic hyperfine couplings were a median of 22% from 9 measured ones. That missed our marks, but beat predicting no change between like cases."], "members": [{"member": "4.9 Å into the amorphous In₂O₃ from interface 1, amorphous In₂O₃ under amorphous HfO₂ (started beside O86)", "HSE06": -2.04, "HISS": -3.02, "r²SCAN": -0.48}, {"member": "4.3 Å into the amorphous In₂O₃ from interface 1, amorphous In₂O₃ under amorphous HfO₂ (started beside O91)", "note": "In HSE06 these atoms have left their sites in the clean stack, by up to 1.6 Å: in charge −1 and −2, O87. The energies and levels of such a charge include that rearrangement. In HSE06's charge +1, 0 and −1 the added atom has displaced one of the stack's own, which leaves O79 or O87 as the interstitial. In a cell of twice the area, charge −1 relaxed to other bonds, which is part of its change there.", "HSE06": -2.14, "HISS": -3.14, "r²SCAN": -0.63}, {"member": "2.5 Å into the amorphous In₂O₃ from interface 1, amorphous In₂O₃ under amorphous HfO₂ (started beside O237)", "note": "In HSE06 these atoms have left their sites in the clean stack, by up to 3.0 Å: in charge +2, O61. The energies and levels of such a charge include that rearrangement. In HSE06's charge +2 the added atom has pushed one of the stack's own over 2 Å away. The place given is the added atom's, and the trap may lie several Å from it. A cell of twice the area moves HSE06's energy of charge −1 by +0.21 eV, so the values aren't converged to better than that. In a cell of twice the area, charge −1 relaxed to other bonds, which is part of its change there. In HSE06's charge +2 and −2 the atoms that have moved or rebonded reach nearly or right across the cell, so that form may need its own periodic images. ", "HSE06": -1.84, "HISS": -3.24, "r²SCAN": 0.01}, {"member": "0.9 Å into the amorphous In₂O₃ from interface 1, amorphous In₂O₃ under amorphous HfO₂ (started beside O113)", "note": "In HSE06's charge +1, 0, −1 and −2 the added atom has displaced one of the stack's own, which leaves O203 as the interstitial. ", "HISS": -1.71}, {"member": "0.4 Å into the amorphous In₂O₃ from interface 1, amorphous In₂O₃ under amorphous HfO₂ (started beside O68)", "note": "In charge +1, 0 and −2 the atoms ended in different forms in HSE06 and r²SCAN, so part of their difference is one of structure. In a cell of twice the area, charge +2 relaxed to other bonds, which is part of its change there. In HSE06's charge −1 the atoms that have moved or rebonded reach nearly or right across the cell, so that form may need its own periodic images. "}, {"member": "0.1 Å into the amorphous HfO₂ from interface 1, amorphous In₂O₃ under amorphous HfO₂ (started beside O130)", "note": "In charge 0 the atoms ended in different forms in HSE06 and r²SCAN, so part of their difference is one of structure. In HSE06's charge +2 two separate pairs of anions have bonded to each other (O89–O191 and O126–O225). A neutral interstitial makes one such peroxide, and the second takes the two holes. A level that makes it may be the stack's own, and the search reaches it beside only some defects. In HSE06's charge +2, 0, −1 and −2 the added atom has displaced one of the stack's own, which leaves O89 or O116 as the interstitial. A cell of twice the area moves HSE06's energy of charge 0 by -0.22 eV, so the values aren't converged to better than that. In a cell of twice the area, charge 0, −1 and −2 relaxed to other bonds, which is part of its change there. In HSE06's charge +1 the atoms that have moved or rebonded reach nearly or right across the cell, so that form may need its own periodic images. ", "HSE06": -1.66, "HISS": -2.75, "r²SCAN": -0.08}, {"member": "1.4 Å into the amorphous HfO₂ from interface 1, amorphous In₂O₃ under amorphous HfO₂ (started beside O224)", "note": "In HSE06 these atoms have left their sites in the clean stack, by up to 1.9 Å: in charge −2, O59 and O172. The energies and levels of such a charge include that rearrangement. In charge +2 and 0 the atoms ended in different forms in HSE06 and r²SCAN, so part of their difference is one of structure. In HSE06's charge +2 two separate pairs of anions have bonded to each other (O183–O197 and O224–O251). A neutral interstitial makes one such peroxide, and the second takes the two holes. A level that makes it may be the stack's own, and the search reaches it beside only some defects. In HSE06's charge −2 the added atom has displaced one of the stack's own, which leaves O172 as the interstitial. In HSE06's charge −1 the added atom has pushed one of the stack's own over 2 Å away. The place given is the added atom's, and the trap may lie several Å from it. In HSE06's charge −2 the atoms that have moved or rebonded reach nearly or right across the cell, so that form may need its own periodic images. ", "HSE06": -1.31, "r²SCAN": 0.08}]}, {"quantity": "the formation energy of charge −2, in eV, with atoms exchanged with their elements and the Fermi level at the valence edge of amorphous In₂O₃", "methods_and_checks": ["Plane-wave PAW DFT, with waves that fade out about a cutoff of 510 eV and end at 561, the one k-point (¼, ¼, ¼) and 0.01 eV of Gaussian smearing. The meta-GGA r²SCAN and the screened hybrid HSE06 each relaxed all the atoms, at a fixed lattice. Each cell is a periodic stack of 200 to 350 atoms or so, and a charge's images are corrected for in a model of layered dielectrics. Each charge has the lowest form that a search found near that site with the charge kept at the defect. Where a level lies outside the stack's gap, one of its charges is only metastable, and may lie several eV over a form that gives its carrier to the bands. A layer's band edges are calculated apart, in the same functional on a k-mesh, and lined up by the potential at its inner atoms. They are the bulk material's, and lack a thin layer's confinement, though a monolayer's are those of the lone sheet. A crystal's have r²SCAN's shift from spin–orbit coupling, which nothing else has, and a glass's lie in the tails of its bands. Against 10 measured levels of dangling bonds at Si and SiC under SiO₂, HSE06 was 0.58 eV off on average (28% of the gap). That failed our check, as it did no better between like cases than predicting no change. On Si its +1/0 levels were on average 0.31 eV too low (28%), and its 0/−1 levels 0.13 eV too high (12%). On SiC those of a C adatom over a second-layer C, which may not be the measured centre, were 2.01 eV too high (62%). Against 46 measured levels of main-group defects in bulk crystals, placed in the middle of such stacks' channels, HSE06 gave a value for 43, and was 0.13 eV off on average (7% of the gap). That missed our marks, but beat predicting no change between like cases. Against 24 measured levels of transition metals placed likewise, HSE06 was 0.18 eV off on average (13% of the gap). That passed our check. Against 9 measured levels in insulators, which are less surely assigned, HSE06 gave a value for 7, and was 0.54 eV off on average (8% of the insulator's calculated gap), mostly too low. That missed our marks, but beat predicting no change between like cases. Against 36 measured valence offsets at insulators, HSE06 was 0.73 eV off on average (36% of their size), mostly too low. That missed our marks, but beat predicting no change between like cases. HSE06's isotropic hyperfine couplings were a median of 22% from 9 measured ones. That missed our marks, but beat predicting no change between like cases."], "members": [{"member": "3.4 Å into the amorphous In₂O₃ from interface 1, amorphous In₂O₃ under amorphous HfO₂ (started beside O91)", "note": "In HSE06 these atoms have left their sites in the clean stack, by up to 1.6 Å: in charge −1 and −2, O87. The energies and levels of such a charge include that rearrangement. In HSE06's charge +1, 0 and −1 the added atom has displaced one of the stack's own, which leaves O79 or O87 as the interstitial. In a cell of twice the area, charge −1 relaxed to other bonds, which is part of its change there.", "HSE06": 5.18, "HISS": 6.01, "r²SCAN": 3.4}, {"member": "3.3 Å into the amorphous In₂O₃ from interface 1, amorphous In₂O₃ under amorphous HfO₂ (started beside O86)", "HSE06": 4.53, "HISS": 5.37, "r²SCAN": 2.77}, {"member": "1.4 Å into the amorphous In₂O₃ from interface 1, amorphous In₂O₃ under amorphous HfO₂ (started beside O237)", "note": "In HSE06 these atoms have left their sites in the clean stack, by up to 3.0 Å: in charge +2, O61. The energies and levels of such a charge include that rearrangement. In HSE06's charge +2 the added atom has pushed one of the stack's own over 2 Å away. The place given is the added atom's, and the trap may lie several Å from it. A cell of twice the area moves HSE06's energy of charge −1 by +0.21 eV, so the values aren't converged to better than that. In a cell of twice the area, charge −1 relaxed to other bonds, which is part of its change there. In HSE06's charge +2 and −2 the atoms that have moved or rebonded reach nearly or right across the cell, so that form may need its own periodic images. ", "HSE06": 4.27, "HISS": 5.14, "r²SCAN": 2.41}, {"member": "0.2 Å into the amorphous HfO₂ from interface 1, amorphous In₂O₃ under amorphous HfO₂ (started beside O68)", "note": "In charge +1, 0 and −2 the atoms ended in different forms in HSE06 and r²SCAN, so part of their difference is one of structure. In a cell of twice the area, charge +2 relaxed to other bonds, which is part of its change there. In HSE06's charge −1 the atoms that have moved or rebonded reach nearly or right across the cell, so that form may need its own periodic images. ", "HSE06": 4.53, "HISS": 5.32, "r²SCAN": 2.76}, {"member": "1.7 Å into the amorphous HfO₂ from interface 1, amorphous In₂O₃ under amorphous HfO₂ (started beside O113)", "note": "In HSE06's charge +1, 0, −1 and −2 the added atom has displaced one of the stack's own, which leaves O203 as the interstitial. ", "HSE06": 3.56, "HISS": 4.25, "r²SCAN": 1.84}, {"member": "1.9 Å into the amorphous HfO₂ from interface 1, amorphous In₂O₃ under amorphous HfO₂ (started beside O130)", "note": "In charge 0 the atoms ended in different forms in HSE06 and r²SCAN, so part of their difference is one of structure. In HSE06's charge +2 two separate pairs of anions have bonded to each other (O89–O191 and O126–O225). A neutral interstitial makes one such peroxide, and the second takes the two holes. A level that makes it may be the stack's own, and the search reaches it beside only some defects. In HSE06's charge +2, 0, −1 and −2 the added atom has displaced one of the stack's own, which leaves O89 or O116 as the interstitial. A cell of twice the area moves HSE06's energy of charge 0 by -0.22 eV, so the values aren't converged to better than that. In a cell of twice the area, charge 0, −1 and −2 relaxed to other bonds, which is part of its change there. In HSE06's charge +1 the atoms that have moved or rebonded reach nearly or right across the cell, so that form may need its own periodic images. ", "HSE06": 4.25, "HISS": 5.08, "r²SCAN": 2.5}, {"member": "5.9 Å into the amorphous HfO₂ from interface 1, amorphous In₂O₃ under amorphous HfO₂ (started beside O224)", "note": "In HSE06 these atoms have left their sites in the clean stack, by up to 1.9 Å: in charge −2, O59 and O172. The energies and levels of such a charge include that rearrangement. In charge +2 and 0 the atoms ended in different forms in HSE06 and r²SCAN, so part of their difference is one of structure. In HSE06's charge +2 two separate pairs of anions have bonded to each other (O183–O197 and O224–O251). A neutral interstitial makes one such peroxide, and the second takes the two holes. A level that makes it may be the stack's own, and the search reaches it beside only some defects. In HSE06's charge −2 the added atom has displaced one of the stack's own, which leaves O172 as the interstitial. In HSE06's charge −1 the added atom has pushed one of the stack's own over 2 Å away. The place given is the added atom's, and the trap may lie several Å from it. In HSE06's charge −2 the atoms that have moved or rebonded reach nearly or right across the cell, so that form may need its own periodic images. ", "HSE06": 2.75, "HISS": 3.32}, {"member": "5.9 Å into the amorphous HfO₂ from interface 1, amorphous In₂O₃ under amorphous HfO₂ (started beside O219)", "note": "In HSE06 these atoms have left their sites in the clean stack, by up to 1.9 Å: in charge 0, O93, O172 and O219; in charge −2, O59, O172 and O219. The energies and levels of such a charge include that rearrangement. In HSE06's charge 0 and −2 the added atom has displaced one of the stack's own, which leaves O129 or O172 as the interstitial. In HSE06's charge 0, −1 and −2 the atoms that have moved or rebonded reach nearly or right across the cell, so that form may need its own periodic images. ", "HSE06": 2.75, "HISS": 3.32}]}, {"quantity": "the level −1/−2, in eV over the valence edge of amorphous In₂O₃", "methods_and_checks": ["Plane-wave PAW DFT, with waves that fade out about a cutoff of 510 eV and end at 561, the one k-point (¼, ¼, ¼) and 0.01 eV of Gaussian smearing. The meta-GGA r²SCAN and the screened hybrid HSE06 each relaxed all the atoms, at a fixed lattice. Each cell is a periodic stack of 200 to 350 atoms or so, and a charge's images are corrected for in a model of layered dielectrics. Each charge has the lowest form that a search found near that site with the charge kept at the defect. Where a level lies outside the stack's gap, one of its charges is only metastable, and may lie several eV over a form that gives its carrier to the bands. A layer's band edges are calculated apart, in the same functional on a k-mesh, and lined up by the potential at its inner atoms. They are the bulk material's, and lack a thin layer's confinement, though a monolayer's are those of the lone sheet. A crystal's have r²SCAN's shift from spin–orbit coupling, which nothing else has, and a glass's lie in the tails of its bands. Against 10 measured levels of dangling bonds at Si and SiC under SiO₂, HSE06 was 0.58 eV off on average (28% of the gap). That failed our check, as it did no better between like cases than predicting no change. On Si its +1/0 levels were on average 0.31 eV too low (28%), and its 0/−1 levels 0.13 eV too high (12%). On SiC those of a C adatom over a second-layer C, which may not be the measured centre, were 2.01 eV too high (62%). Against 46 measured levels of main-group defects in bulk crystals, placed in the middle of such stacks' channels, HSE06 gave a value for 43, and was 0.13 eV off on average (7% of the gap). That missed our marks, but beat predicting no change between like cases. Against 24 measured levels of transition metals placed likewise, HSE06 was 0.18 eV off on average (13% of the gap). That passed our check. Against 9 measured levels in insulators, which are less surely assigned, HSE06 gave a value for 7, and was 0.54 eV off on average (8% of the insulator's calculated gap), mostly too low. That missed our marks, but beat predicting no change between like cases. Against 36 measured valence offsets at insulators, HSE06 was 0.73 eV off on average (36% of their size), mostly too low. That missed our marks, but beat predicting no change between like cases. HSE06's isotropic hyperfine couplings were a median of 22% from 9 measured ones. That missed our marks, but beat predicting no change between like cases."], "members": [{"member": "in charge −1, 3.0 Å into the amorphous In₂O₃ from interface 1, amorphous In₂O₃ under amorphous HfO₂; in charge −2, 3.3 Å into the amorphous In₂O₃ from interface 1, amorphous In₂O₃ under amorphous HfO₂ (started beside O86)", "note": "In HSE06 these two charges are never the lowest together.", "HSE06": 1.2, "HISS": 1.6, "TASK": 0.49, "r²SCAN": 0.63}, {"member": "in charge −1, 1.7 Å into the amorphous In₂O₃ from interface 1, amorphous In₂O₃ under amorphous HfO₂; in charge −2, 3.4 Å into the amorphous In₂O₃ from interface 1, amorphous In₂O₃ under amorphous HfO₂ (started beside O91)", "note": "In HSE06 these two charges are never the lowest together. In HSE06 these atoms have left their sites in the clean stack, by up to 1.6 Å: in charge −1 and −2, O87. The energies and levels of such a charge include that rearrangement. In HSE06's charge +1, 0 and −1 the added atom has displaced one of the stack's own, which leaves O79 or O87 as the interstitial. In a cell of twice the area, charge −1 relaxed to other bonds, which is part of its change there.", "HSE06": 1.42, "HISS": 1.82}, {"member": "in charge −1, 1.4 Å into the amorphous In₂O₃ from interface 1, amorphous In₂O₃ under amorphous HfO₂; in charge −2, 1.4 Å into the amorphous In₂O₃ from interface 1, amorphous In₂O₃ under amorphous HfO₂ (started beside O237)", "note": "In HSE06 these two charges are never the lowest together. In HSE06 these atoms have left their sites in the clean stack, by up to 3.0 Å: in charge +2, O61. The energies and levels of such a charge include that rearrangement. In HSE06's charge +2 the added atom has pushed one of the stack's own over 2 Å away. The place given is the added atom's, and the trap may lie several Å from it. A cell of twice the area moves HSE06's energy of charge −1 by +0.21 eV, so the values aren't converged to better than that. In a cell of twice the area, charge −1 relaxed to other bonds, which is part of its change there. In HSE06's charge +2 and −2 the atoms that have moved or rebonded reach nearly or right across the cell, so that form may need its own periodic images. ", "HISS": 1.62, "TASK": 0.43}, {"member": "in charge −1, 0.1 Å into the amorphous In₂O₃ from interface 1, amorphous In₂O₃ under amorphous HfO₂; in charge −2, 0.2 Å into the amorphous HfO₂ from interface 1, amorphous In₂O₃ under amorphous HfO₂ (started beside O68)", "note": "In HSE06 these two charges are never the lowest together. In charge +1, 0 and −2 the atoms ended in different forms in HSE06 and r²SCAN, so part of their difference is one of structure. In a cell of twice the area, charge +2 relaxed to other bonds, which is part of its change there. In HSE06's charge −1 the atoms that have moved or rebonded reach nearly or right across the cell, so that form may need its own periodic images. ", "HSE06": 1.38, "HISS": 1.81, "TASK": 0.72}, {"member": "in charge −1, 1.9 Å into the amorphous HfO₂ from interface 1, amorphous In₂O₃ under amorphous HfO₂; in charge −2, 1.7 Å into the amorphous HfO₂ from interface 1, amorphous In₂O₃ under amorphous HfO₂ (started beside O113)", "note": "In HSE06 these two charges are never the lowest together. In HSE06's charge +1, 0, −1 and −2 the added atom has displaced one of the stack's own, which leaves O203 as the interstitial. ", "HSE06": 0.99, "TASK": 0.25, "r²SCAN": 0.4}, {"member": "in charge −1, 2.0 Å into the amorphous HfO₂ from interface 1, amorphous In₂O₃ under amorphous HfO₂; in charge −2, 1.9 Å into the amorphous HfO₂ from interface 1, amorphous In₂O₃ under amorphous HfO₂ (started beside O130)", "note": "In HSE06 these two charges are never the lowest together. In charge 0 the atoms ended in different forms in HSE06 and r²SCAN, so part of their difference is one of structure. In HSE06's charge +2 two separate pairs of anions have bonded to each other (O89–O191 and O126–O225). A neutral interstitial makes one such peroxide, and the second takes the two holes. A level that makes it may be the stack's own, and the search reaches it beside only some defects. In HSE06's charge +2, 0, −1 and −2 the added atom has displaced one of the stack's own, which leaves O89 or O116 as the interstitial. A cell of twice the area moves HSE06's energy of charge 0 by -0.22 eV, so the values aren't converged to better than that. In a cell of twice the area, charge 0, −1 and −2 relaxed to other bonds, which is part of its change there. In HSE06's charge +1 the atoms that have moved or rebonded reach nearly or right across the cell, so that form may need its own periodic images. ", "HSE06": 1.26, "HISS": 1.68, "r²SCAN": 0.63}, {"member": "in charge −1, 1.7 Å into the amorphous HfO₂ from interface 1, amorphous In₂O₃ under amorphous HfO₂; in charge −2, 5.9 Å into the amorphous HfO₂ from interface 1, amorphous In₂O₃ under amorphous HfO₂ (started beside O224)", "note": "In HSE06 these two charges are never the lowest together. In HSE06 these atoms have left their sites in the clean stack, by up to 1.9 Å: in charge −2, O59 and O172. The energies and levels of such a charge include that rearrangement. In charge +2 and 0 the atoms ended in different forms in HSE06 and r²SCAN, so part of their difference is one of structure. In HSE06's charge +2 two separate pairs of anions have bonded to each other (O183–O197 and O224–O251). A neutral interstitial makes one such peroxide, and the second takes the two holes. A level that makes it may be the stack's own, and the search reaches it beside only some defects. In HSE06's charge −2 the added atom has displaced one of the stack's own, which leaves O172 as the interstitial. In HSE06's charge −1 the added atom has pushed one of the stack's own over 2 Å away. The place given is the added atom's, and the trap may lie several Å from it. In HSE06's charge −2 the atoms that have moved or rebonded reach nearly or right across the cell, so that form may need its own periodic images. ", "HSE06": 0.13, "r²SCAN": -0.36}, {"member": "in charge −1, 4.7 Å into the amorphous HfO₂ from interface 1, amorphous In₂O₃ under amorphous HfO₂; in charge −2, 5.9 Å into the amorphous HfO₂ from interface 1, amorphous In₂O₃ under amorphous HfO₂ (started beside O219)", "note": "In HSE06 these two charges are never the lowest together. In HSE06 these atoms have left their sites in the clean stack, by up to 1.9 Å: in charge 0, O93, O172 and O219; in charge −2, O59, O172 and O219. The energies and levels of such a charge include that rearrangement. In HSE06's charge 0 and −2 the added atom has displaced one of the stack's own, which leaves O129 or O172 as the interstitial. In HSE06's charge 0, −1 and −2 the atoms that have moved or rebonded reach nearly or right across the cell, so that form may need its own periodic images. ", "HISS": 1.03, "TASK": -0.01, "r²SCAN": 0.13}]}, {"quantity": "the formation energy of charge −1, in eV, with atoms exchanged with their elements and the Fermi level at the valence edge of amorphous In₂O₃", "methods_and_checks": ["Plane-wave PAW DFT, with waves that fade out about a cutoff of 510 eV and end at 561, the one k-point (¼, ¼, ¼) and 0.01 eV of Gaussian smearing. The meta-GGA r²SCAN and the screened hybrid HSE06 each relaxed all the atoms, at a fixed lattice. Each cell is a periodic stack of 200 to 350 atoms or so, and a charge's images are corrected for in a model of layered dielectrics. Each charge has the lowest form that a search found near that site with the charge kept at the defect. Where a level lies outside the stack's gap, one of its charges is only metastable, and may lie several eV over a form that gives its carrier to the bands. A layer's band edges are calculated apart, in the same functional on a k-mesh, and lined up by the potential at its inner atoms. They are the bulk material's, and lack a thin layer's confinement, though a monolayer's are those of the lone sheet. A crystal's have r²SCAN's shift from spin–orbit coupling, which nothing else has, and a glass's lie in the tails of its bands. Against 10 measured levels of dangling bonds at Si and SiC under SiO₂, HSE06 was 0.58 eV off on average (28% of the gap). That failed our check, as it did no better between like cases than predicting no change. On Si its +1/0 levels were on average 0.31 eV too low (28%), and its 0/−1 levels 0.13 eV too high (12%). On SiC those of a C adatom over a second-layer C, which may not be the measured centre, were 2.01 eV too high (62%). Against 46 measured levels of main-group defects in bulk crystals, placed in the middle of such stacks' channels, HSE06 gave a value for 43, and was 0.13 eV off on average (7% of the gap). That missed our marks, but beat predicting no change between like cases. Against 24 measured levels of transition metals placed likewise, HSE06 was 0.18 eV off on average (13% of the gap). That passed our check. Against 9 measured levels in insulators, which are less surely assigned, HSE06 gave a value for 7, and was 0.54 eV off on average (8% of the insulator's calculated gap), mostly too low. That missed our marks, but beat predicting no change between like cases. Against 36 measured valence offsets at insulators, HSE06 was 0.73 eV off on average (36% of their size), mostly too low. That missed our marks, but beat predicting no change between like cases. HSE06's isotropic hyperfine couplings were a median of 22% from 9 measured ones. That missed our marks, but beat predicting no change between like cases."], "members": [{"member": "3.0 Å into the amorphous In₂O₃ from interface 1, amorphous In₂O₃ under amorphous HfO₂ (started beside O86)", "HSE06": 3.33, "HISS": 3.77, "r²SCAN": 2.13}, {"member": "1.7 Å into the amorphous In₂O₃ from interface 1, amorphous In₂O₃ under amorphous HfO₂ (started beside O91)", "note": "In HSE06 these atoms have left their sites in the clean stack, by up to 1.6 Å: in charge −1 and −2, O87. The energies and levels of such a charge include that rearrangement. In HSE06's charge +1, 0 and −1 the added atom has displaced one of the stack's own, which leaves O79 or O87 as the interstitial. In a cell of twice the area, charge −1 relaxed to other bonds, which is part of its change there."}, {"member": "1.4 Å into the amorphous In₂O₃ from interface 1, amorphous In₂O₃ under amorphous HfO₂ (started beside O237)", "note": "In HSE06 these atoms have left their sites in the clean stack, by up to 3.0 Å: in charge +2, O61. The energies and levels of such a charge include that rearrangement. In HSE06's charge +2 the added atom has pushed one of the stack's own over 2 Å away. The place given is the added atom's, and the trap may lie several Å from it. A cell of twice the area moves HSE06's energy of charge −1 by +0.21 eV, so the values aren't converged to better than that. In a cell of twice the area, charge −1 relaxed to other bonds, which is part of its change there. In HSE06's charge +2 and −2 the atoms that have moved or rebonded reach nearly or right across the cell, so that form may need its own periodic images. ", "HSE06": 3.13, "r²SCAN": 1.89}, {"member": "0.1 Å into the amorphous In₂O₃ from interface 1, amorphous In₂O₃ under amorphous HfO₂ (started beside O68)", "note": "In charge +1, 0 and −2 the atoms ended in different forms in HSE06 and r²SCAN, so part of their difference is one of structure. In a cell of twice the area, charge +2 relaxed to other bonds, which is part of its change there. In HSE06's charge −1 the atoms that have moved or rebonded reach nearly or right across the cell, so that form may need its own periodic images. ", "HSE06": 3.14, "r²SCAN": 2.07}, {"member": "1.7 Å into the amorphous HfO₂ from interface 1, amorphous In₂O₃ under amorphous HfO₂ (started beside O224)", "note": "In HSE06 these atoms have left their sites in the clean stack, by up to 1.9 Å: in charge −2, O59 and O172. The energies and levels of such a charge include that rearrangement. In charge +2 and 0 the atoms ended in different forms in HSE06 and r²SCAN, so part of their difference is one of structure. In HSE06's charge +2 two separate pairs of anions have bonded to each other (O183–O197 and O224–O251). A neutral interstitial makes one such peroxide, and the second takes the two holes. A level that makes it may be the stack's own, and the search reaches it beside only some defects. In HSE06's charge −2 the added atom has displaced one of the stack's own, which leaves O172 as the interstitial. In HSE06's charge −1 the added atom has pushed one of the stack's own over 2 Å away. The place given is the added atom's, and the trap may lie several Å from it. In HSE06's charge −2 the atoms that have moved or rebonded reach nearly or right across the cell, so that form may need its own periodic images. ", "HSE06": 2.62}, {"member": "1.9 Å into the amorphous HfO₂ from interface 1, amorphous In₂O₃ under amorphous HfO₂ (started beside O113)", "note": "In HSE06's charge +1, 0, −1 and −2 the added atom has displaced one of the stack's own, which leaves O203 as the interstitial. ", "HSE06": 2.56, "r²SCAN": 1.44}, {"member": "2.0 Å into the amorphous HfO₂ from interface 1, amorphous In₂O₃ under amorphous HfO₂ (started beside O130)", "note": "In charge 0 the atoms ended in different forms in HSE06 and r²SCAN, so part of their difference is one of structure. In HSE06's charge +2 two separate pairs of anions have bonded to each other (O89–O191 and O126–O225). A neutral interstitial makes one such peroxide, and the second takes the two holes. A level that makes it may be the stack's own, and the search reaches it beside only some defects. In HSE06's charge +2, 0, −1 and −2 the added atom has displaced one of the stack's own, which leaves O89 or O116 as the interstitial. A cell of twice the area moves HSE06's energy of charge 0 by -0.22 eV, so the values aren't converged to better than that. In a cell of twice the area, charge 0, −1 and −2 relaxed to other bonds, which is part of its change there. In HSE06's charge +1 the atoms that have moved or rebonded reach nearly or right across the cell, so that form may need its own periodic images. ", "HSE06": 2.99, "HISS": 3.4, "r²SCAN": 1.87}, {"member": "4.7 Å into the amorphous HfO₂ from interface 1, amorphous In₂O₃ under amorphous HfO₂ (started beside O219)", "note": "In HSE06 these atoms have left their sites in the clean stack, by up to 1.9 Å: in charge 0, O93, O172 and O219; in charge −2, O59, O172 and O219. The energies and levels of such a charge include that rearrangement. In HSE06's charge 0 and −2 the added atom has displaced one of the stack's own, which leaves O129 or O172 as the interstitial. In HSE06's charge 0, −1 and −2 the atoms that have moved or rebonded reach nearly or right across the cell, so that form may need its own periodic images. ", "HSE06": 2.04, "HISS": 2.29, "r²SCAN": 1.02}]}]}